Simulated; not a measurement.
{"case": "S in place of Si at the interface of Al(001) on Si(001)", "method": "The results below are calculated by density functional theory, and not measured. Each follows the name of its functional. The learned potential PET-MAD relaxed 170 starting structures. From its lowest and displacements of the best, r²SCAN in our DFT code (PAW, 500 eV, Gaussian smearing of 0.1 eV) relaxed 22 to 0.02 eV/Å on a shifted 3×3 k-mesh, and gave the listed sites' values on 6×6. The slab has a dipole correction. Its two ends are held, at the distance that PET-MAD's relaxation or else the clean cell gave, unless r²SCAN's stress across it was over 0.3 GPa and so reset that. HSE06, also in our DFT code, ran on the whole cell at r²SCAN's structures. Its value is its difference from r²SCAN on 4×4, added to r²SCAN's. Taking that on 3×3 instead moves the energies and shifts that are given by up to 0.07 eV. For 3 of HSE06's sites our DFT code warned that a state with a gap or unpaired electrons might lie lower, which wasn't pursued. Band edges are the bulk crystal's in the same functional, placed in the cell by the potential at its atoms. For the lower density, only each region's lowest site, and any undistorted rival of a distorted one, were relaxed again by r²SCAN in a wider cell, with spin where they had it and values on 2×2. The meshes leave a change of under about 0.03 eV between the densities unresolved. A site has spin only where a moment is given. Nothing has spin–orbit coupling.", "check_against_measurements": "This method failed its check against measurements: r²SCAN missed 14 segregation and partition energies at silicides and germanides by 0.46 eV (root mean square), against 0.28 eV for guessing zero, though nearly all of those rest on one study each and about half weren't at equilibrium. Its shifts at the lowest site missed 22 measured changes in the effective barrier, mostly at unknown densities of dopant, by 0.26 eV, against 0.29 eV for guessing no change, and had the right sign for only 11 of the 15 that were 0.1 eV or more. No measurement tested the segregation energy from the semiconductor's interior, which site is lowest, the barriers themselves, or any value in HSE06 or at the lower density.", "numerical_checks": "In 24 cases at contacts, r²SCAN single points in VASP came within 0.08 eV of our DFT code's for one segregation energy each and any shift, and a finer k-mesh moved those by up to 0.04 eV. A longer search found no lower site for that energy but for a form of Se in Si that only a dense sheet can take. A slab thinner by a fifth moved four dopants' energies at one contact by up to 0.07 eV from the semiconductor's interior and 0.13 eV from the metal's.", "limits": "This is one ordered interface at 0 K, with one dopant atom in each cell. It has no steps, dislocations, vacancies, clusters or second phases, which can dominate a real sample, and nothing tests whether so much of the dopant would dissolve.", "interface": "Calculated figures here are r²SCAN's, unless another method is named. Al (fcc, space group Fm-3m, with a = 3.99 Å before straining) is laid with its (001) face on Si(001), and its [1 0 0] direction along the semiconductor's [1 1 0]. The semiconductor has r²SCAN's own lattice, and the contact is strained to fit it, by −3.6% both along that direction and across it. That leaves it under a mean compression of 4.2 GPa, which a relaxed film lacks. That stress raises a dopant's energy inside the contact by about 0.13 eV for each 5 Å³ that it adds, and does the opposite for one that shrinks the crystal. This orientation was picked because it fits a small cell, and needn't be the one in which a real film grows. The Si ends in a plane of 4 Si. The next plane has 4 Al, and the one over it 8 Al. The bonds from the semiconductor to the contact, up to 1.2 times the sum of the covalent radii, are 8 Si–Al of 2.47 Å. The slab has 28 Å of the semiconductor under 14 Å of the contact. The contact's far face is held on the strained crystal's sites, and is bare. Hydrogen closes every bond of the semiconductor's far face. The learned potential PET-MAD searched over where the contact begins and how the two lie, with single atoms of Al added or removed, and r²SCAN relaxed 10 of its lowest structures. The lowest of those was taken. Short anneals with that potential then found no lower arrangement of the same atoms. The search may have missed a lower structure, and kept only abrupt ones, so any mixing or further reaction of the two crystals is left out. The structure wasn't compared with a measured one.", "definitions": "The segregation energy is that of the cell with S on the lowest site found at the interface, less that with it on the lowest found in one side's interior, both in place of Si. It is negative where the dopant prefers the interface, which reaches from about 3.7 Å under the boundary to 3.8 Å over it. The boundary is the height at which Si, below, meets Al. The energies in sites count from that lowest site at the interface. Every cell is neutral and has one dopant, so in an interior too the dopants form a sheet. Its carriers can pass to the other side, 1 to 2 nm away, so that reference isn't a bulk crystal's at a set Fermi level. The shift is the doped cell's barrier for electrons less the clean cell's, from the electrostatic potential at the deep atoms of each side, so that it includes any band bending in the first 1 to 2 nm. The barrier for holes changes by as much the other way. A barrier lies between the Fermi level and a band edge of bulk Si, and is negative where the Fermi level is in that band. S was also tried in place of Al or as an interstitial, with DFT only where the potential put that near the lowest. Sites that replace different atoms are compared at the chemical potentials that the crystals Si and Al set.", "warnings": ["Some of these results are doubtful; see the notes after them."], "dopant_density_in_1e14_per_cm2": 1.69, "segregation_energy_eV": {"from the interior of Si": {"r2SCAN": -2.51, "HSE06": -2.75}}, "electron_barrier_shift_eV": {"r2SCAN": -0.38, "HSE06": -0.48}, "lowest_site_at_the_interface": {"relaxed_in": "r2SCAN", "place": "the first atomic layer of Si", "sort": "in place of Si", "height_over_the_boundary_A": -0.9, "neighbours": "2 Si at 2.37 Å and 2 Al at 2.53 Å", "replaces_atom": 81}, "barriers_eV": {"r2SCAN": {"clean": {"for electrons": 0.63, "for holes": 0.15}, "doped": {"for electrons": 0.25, "for holes": 0.53}}, "HSE06": {"clean": {"for electrons": 0.87, "for holes": 0.28}, "doped": {"for electrons": 0.39, "for holes": 0.76}}}, "at_a_lower_density_in_r2SCAN": {"dopant_density_in_1e14_per_cm2": 0.42, "segregation_energy_eV": {"from the interior of Si": -2.72}, "electron_barrier_shift_eV": -0.07, "neighbours_at_the_interface": "2 Si at 2.33 Å and 2 Al at 2.50 Å"}, "over_all_sorts_of_site_in_r2SCAN": {"lowest_sort": {"at the interface": "in place of Si", "inside Si": "in place of Si", "inside Al": "in place of Al"}, "segregation_energy_eV": {"from the interior of Si": -2.51, "from the interior of Al": -1.68}, "electron_barrier_shift_eV": -0.38}, "sites": [{"relaxed_in": "r2SCAN", "place": "the interior of Si", "sort": "in place of Si", "height_over_the_boundary_A": -15.7, "neighbours": "4 Si at 2.46 to 2.49 Å", "replaces_atom": 43, "counts_as_the_interface": false, "energy_eV": {"r2SCAN": 2.51, "HSE06": 2.75}, "raises_the_upper_ends_levels_against_the_lowers_by_eV": {"r2SCAN": 0.7}}, {"relaxed_in": "r2SCAN", "place": "the sixth atomic layer of Si", "sort": "in place of Si", "height_over_the_boundary_A": -7.6, "neighbours": "4 Si at 2.41 to 2.54 Å", "replaces_atom": 49, "counts_as_the_interface": false, "energy_eV": {"r2SCAN": 2.33}, "raises_the_upper_ends_levels_against_the_lowers_by_eV": {"r2SCAN": 0.61}}, {"relaxed_in": "r2SCAN", "place": "the third atomic layer of Si", "sort": "in place of Si", "height_over_the_boundary_A": -3.6, "neighbours": "4 Si at 2.37 to 2.55 Å", "replaces_atom": 79, "counts_as_the_interface": true, "energy_eV": {"r2SCAN": 1.78, "HSE06": 1.85}, "electron_barrier_shift_eV": {"r2SCAN": -0.58, "HSE06": -0.77}}, {"relaxed_in": "r2SCAN", "place": "the first atomic layer of Si", "sort": "in place of Si", "height_over_the_boundary_A": -0.9, "neighbours": "2 Si at 2.37 Å and 2 Al at 2.53 Å", "replaces_atom": 81, "counts_as_the_interface": true, "energy_eV": {"r2SCAN": 0.0, "HSE06": 0.0}, "electron_barrier_shift_eV": {"r2SCAN": -0.38, "HSE06": -0.48}}, {"relaxed_in": "r2SCAN", "place": "the second atomic layer of Al", "sort": "in place of Al", "height_over_the_boundary_A": 1.6, "neighbours": "4 Al at 2.34 to 2.47 Å", "replaces_atom": 90, "moved_off_that_site_A": 1.2, "counts_as_the_interface": true, "energy_eV": {"r2SCAN": 0.25}, "electron_barrier_shift_eV": {"r2SCAN": 0.0}}, {"relaxed_in": "r2SCAN", "place": "the interior of Al", "sort": "in place of Al", "height_over_the_boundary_A": 6.4, "neighbours": "5 Al at 2.38 to 2.79 Å", "replaces_atom": 122, "moved_off_that_site_A": 0.7, "counts_as_the_interface": false, "energy_eV": {"r2SCAN": 1.69}}, {"relaxed_in": "r2SCAN", "place": "the interior of Al", "sort": "in place of Al", "height_over_the_boundary_A": 7.4, "neighbours": "6 Al at 2.39 to 2.85 Å", "replaces_atom": 117, "moved_off_that_site_A": 0.6, "counts_as_the_interface": false, "energy_eV": {"r2SCAN": 1.68}}], "change_in_an_electrons_potential_energy": {"about": "In r²SCAN, with the dopant on that lowest site: the median over the other atoms in slices of 4 Å, against the deep atoms of Si.", "height_over_the_boundary_A": [-29, -25, -21, -18, -15, -11, -6, -2, 2, 6, 10, 14], "eV": [0.0, 0.0, 0.0, 0.0, 0.0, -0.01, -0.02, -0.01, 0.36, 0.38, 0.39, 0.39]}, "structures": {"about": "Cartesian positions in Å, both relaxed in r²SCAN. The doped one has the lowest site at the interface, and began from PET-MAD's relaxed structure. Atoms count from 1.", "cell": [[7.6993, 0.0, 0.0], [0.0, 7.6993, 0.0], [0.0, 0.0, 58.7949]], "boundary_z": 37.15, "held_atoms": [1, 2, 9, 10, 17, 18, 25, 26, 33, 34, 35, 36, 37, 38, 39, 40, 120, 121, 125, 126, 130, 131, 135, 136, 140, 141, 145, 146, 150, 151, 155, 156], "clean": ["Si 3.554 3.855 7.652", "Si 3.903 5.779 8.937", "Si 5.823 1.931 10.297", "Si 5.786 3.855 11.657", "Si 0.012 0.006 13.018", "Si 0.014 1.931 14.380", "Si 1.939 5.780 15.741", "Si 1.939 0.006 17.103", "Si 3.555 0.004 7.651", "Si 3.902 1.929 8.937", "Si 5.823 5.780 10.297", "Si 5.786 0.006 11.657", "Si 0.012 3.856 13.018", "Si 0.014 5.780 14.379", "Si 1.939 1.931 15.741", "Si 1.939 3.855 17.103", "Si 7.404 3.855 7.652", "Si 0.053 5.780 8.937", "Si 1.974 1.931 10.297", "Si 1.937 3.856 11.657", "Si 3.861 0.006 13.018", "Si 3.864 1.931 14.380", "Si 5.789 5.780 15.741", "Si 5.788 0.006 17.103", "Si 7.404 0.006 7.652", "Si 0.053 1.931 8.937", "Si 1.973 5.780 10.297", "Si 1.936 0.006 11.657", "Si 3.861 3.856 13.018", "Si 3.864 5.780 14.380", "Si 5.789 1.931 15.741", "Si 5.788 3.856 17.103", "H 2.081 3.857 7.451", "H 4.120 3.857 6.278", "H 2.081 0.005 7.449", "H 4.121 0.006 6.278", "H 0.270 3.855 6.278", "H 5.930 3.857 7.451", "H 5.930 0.009 7.452", "H 0.269 0.007 6.278", "Si 3.864 3.855 18.464", "Si 3.864 5.780 19.826", "Si 5.788 1.931 21.188", "Si 5.788 3.856 22.549", "Si 0.014 0.006 23.911", "Si 0.014 1.931 25.272", "Si 1.939 5.780 26.633", "Si 1.939 0.006 27.994", "Si 3.863 3.856 29.355", "Si 3.864 0.006 18.464", "Si 3.864 1.931 19.826", "Si 5.788 5.781 21.188", "Si 5.788 0.006 22.549", "Si 0.014 3.856 23.911", "Si 0.014 5.781 25.272", "Si 1.939 1.931 26.633", "Si 1.939 3.856 27.994", "Si 3.863 0.006 29.355", "Si 0.014 3.856 18.464", "Si 0.014 5.780 19.826", "Si 1.939 1.931 21.188", "Si 1.939 3.856 22.549", "Si 3.863 0.006 23.911", "Si 3.863 1.931 25.272", "Si 5.788 5.780 26.633", "Si 5.788 0.006 27.994", "Si 0.014 3.856 29.355", "Si 0.014 0.006 18.464", "Si 0.014 1.931 19.826", "Si 1.939 5.780 21.188", "Si 1.939 0.006 22.549", "Si 3.863 3.856 23.911", "Si 3.863 5.781 25.272", "Si 5.788 1.931 26.633", "Si 5.788 3.856 27.994", "Si 0.014 0.006 29.355", "Si 3.863 5.781 30.716", "Si 5.788 1.931 32.077", "Si 5.788 3.856 33.435", "Si 0.014 0.006 34.800", "Si 0.014 1.931 36.151", "Si 3.863 1.931 30.716", "Si 5.788 5.781 32.077", "Si 5.788 0.006 33.435", "Si 0.014 3.856 34.800", "Si 0.014 5.781 36.151", "Al 5.788 1.931 37.675", "Al 3.863 1.932 39.678", "Al 1.939 1.932 41.800", "Al 1.939 0.007 39.633", "Al 0.014 0.007 41.748", "Al 5.788 5.781 37.675", "Al 3.863 5.781 39.678", "Al 1.939 5.781 41.800", "Al 1.938 3.856 39.633", "Al 0.014 3.856 41.748", "Si 0.014 5.780 30.716", "Si 1.939 1.931 32.077", "Si 1.939 3.856 33.435", "Si 3.863 0.006 34.800", "Si 3.863 1.931 36.151", "Si 0.014 1.931 30.716", "Si 1.939 5.781 32.077", "Si 1.939 0.006 33.435", "Si 3.863 3.856 34.800", "Si 3.863 5.781 36.151", "Al 1.938 1.931 37.675", "Al 0.014 1.931 39.678", "Al 5.788 1.932 41.800", "Al 5.788 0.007 39.633", "Al 3.863 0.007 41.748", "Al 1.938 5.781 37.675", "Al 0.014 5.781 39.678", "Al 5.788 5.781 41.800", "Al 5.788 3.856 39.633", "Al 3.863 3.856 41.748", "Al 3.863 1.932 43.918", "Al 1.938 1.932 45.996", "Al 0.014 1.932 48.090", "Al 5.788 1.932 50.223", "Al 3.859 1.932 52.295", "Al 1.939 0.007 43.880", "Al 0.014 0.007 45.993", "Al 5.788 0.007 48.079", "Al 3.863 0.007 50.223", "Al 1.935 0.007 52.295", "Al 3.863 5.781 43.918", "Al 1.938 5.781 45.996", "Al 0.014 5.781 48.090", "Al 5.788 5.782 50.223", "Al 3.859 5.782 52.295", "Al 1.939 3.857 43.880", "Al 0.014 3.857 45.993", "Al 5.788 3.857 48.079", "Al 3.863 3.857 50.223", "Al 1.935 3.857 52.295", "Al 0.014 1.932 43.918", "Al 5.788 1.932 45.996", "Al 3.863 1.932 48.090", "Al 1.938 1.932 50.223", "Al 0.010 1.932 52.295", "Al 5.788 0.007 43.880", "Al 3.863 0.007 45.993", "Al 1.939 0.007 48.079", "Al 0.013 0.007 50.223", "Al 5.784 0.007 52.295", "Al 0.014 5.781 43.918", "Al 5.788 5.781 45.996", "Al 3.863 5.781 48.090", "Al 1.938 5.782 50.223", "Al 0.010 5.782 52.295", "Al 5.788 3.857 43.880", "Al 3.863 3.857 45.993", "Al 1.939 3.857 48.079", "Al 0.013 3.857 50.223", "Al 5.784 3.857 52.295"], "doped": ["Si 3.554 3.855 7.624", "Si 3.903 5.779 8.910", "Si 5.823 1.931 10.271", "Si 5.786 3.855 11.633", "Si 0.012 0.006 12.995", "Si 0.014 1.930 14.358", "Si 1.939 5.780 15.721", "Si 1.939 0.006 17.084", "Si 3.555 0.004 7.624", "Si 3.902 1.929 8.909", "Si 5.824 5.780 10.271", "Si 5.786 0.006 11.632", "Si 0.012 3.855 12.995", "Si 0.014 5.780 14.358", "Si 1.939 1.931 15.721", "Si 1.939 3.856 17.084", "Si 7.404 3.855 7.624", "Si 0.053 5.780 8.909", "Si 1.973 1.931 10.271", "Si 1.937 3.855 11.633", "Si 3.862 0.006 12.995", "Si 3.864 1.931 14.358", "Si 5.789 5.780 15.721", "Si 5.789 0.006 17.084", "Si 7.404 0.006 7.625", "Si 0.053 1.931 8.910", "Si 1.973 5.780 10.271", "Si 1.937 0.006 11.633", "Si 3.862 3.855 12.995", "Si 3.864 5.780 14.358", "Si 5.789 1.931 15.721", "Si 5.789 3.856 17.084", "H 2.081 3.857 7.423", "H 4.120 3.857 6.251", "H 2.081 0.005 7.422", "H 4.121 0.006 6.251", "H 0.270 3.855 6.251", "H 5.930 3.857 7.423", "H 5.930 0.009 7.424", "H 0.269 0.007 6.251", "Si 3.864 3.856 18.448", "Si 3.864 5.780 19.812", "Si 5.789 1.931 21.173", "Si 5.790 3.855 22.537", "Si 0.015 0.008 23.901", "Si 0.015 1.931 25.269", "Si 1.940 5.781 26.622", "Si 1.941 0.002 27.990", "Si 3.864 3.864 29.357", "Si 3.864 0.006 18.448", "Si 3.864 1.931 19.810", "Si 5.789 5.781 21.175", "Si 5.790 0.007 22.537", "Si 0.015 3.854 23.901", "Si 0.015 5.781 25.261", "Si 1.942 1.931 26.631", "Si 1.941 3.861 27.990", "Si 3.864 -0.001 29.357", "Si 0.014 3.856 18.447", "Si 0.014 5.781 19.811", "Si 1.939 1.931 21.173", "Si 1.939 3.855 22.537", "Si 3.864 0.008 23.899", "Si 3.864 1.931 25.264", "Si 5.788 5.781 26.622", "Si 5.787 0.002 27.990", "Si 0.015 3.860 29.349", "Si 0.014 0.006 18.447", "Si 0.014 1.931 19.810", "Si 1.939 5.781 21.175", "Si 1.939 0.007 22.537", "Si 3.864 3.855 23.899", "Si 3.864 5.781 25.260", "Si 5.787 1.931 26.631", "Si 5.787 3.861 27.990", "Si 0.015 0.003 29.349", "Si 3.864 5.781 30.740", "Si 5.791 1.932 32.060", "Si 5.762 3.836 33.442", "Si 0.015 -0.056 34.750", "S 0.014 1.932 36.039", "Si 3.864 1.931 30.704", "Si 5.804 5.782 32.100", "Si 5.762 0.028 33.443", "Si 0.015 3.921 34.749", "Si 0.014 5.782 36.240", "Al 5.809 1.932 37.703", "Al 3.864 1.932 39.782", "Al 1.937 1.932 41.807", "Al 1.941 0.010 39.632", "Al 0.014 0.005 41.737", "Al 5.754 5.782 37.702", "Al 3.864 5.782 39.754", "Al 1.931 5.782 41.817", "Al 1.941 3.855 39.632", "Al 0.014 3.860 41.737", "Si 0.015 5.781 30.718", "Si 1.938 1.932 32.060", "Si 1.967 3.836 33.442", "Si 3.865 0.014 34.836", "Si 3.864 1.932 36.198", "Si 0.015 1.931 30.702", "Si 1.924 5.782 32.100", "Si 1.967 0.028 33.443", "Si 3.865 3.851 34.836", "Si 3.864 5.782 36.167", "Al 1.920 1.933 37.703", "Al 0.014 1.932 39.710", "Al 5.790 1.932 41.807", "Al 5.786 0.010 39.632", "Al 3.864 -0.003 41.796", "Al 1.974 5.781 37.702", "Al 0.014 5.782 39.691", "Al 5.796 5.782 41.817", "Al 5.786 3.855 39.632", "Al 3.864 3.867 41.797", "Al 3.863 1.932 43.939", "Al 1.936 1.932 46.006", "Al 0.014 1.932 48.097", "Al 5.788 1.932 50.223", "Al 3.859 1.932 52.295", "Al 1.934 0.010 43.889", "Al 0.014 0.009 45.995", "Al 5.788 0.005 48.086", "Al 3.863 0.007 50.223", "Al 1.935 0.007 52.295", "Al 3.864 5.782 43.944", "Al 1.935 5.782 46.001", "Al 0.014 5.782 48.091", "Al 5.788 5.782 50.223", "Al 3.859 5.782 52.295", "Al 1.934 3.854 43.889", "Al 0.014 3.855 45.995", "Al 5.788 3.859 48.086", "Al 3.863 3.857 50.223", "Al 1.935 3.857 52.295", "Al 0.014 1.932 43.912", "Al 5.791 1.932 46.006", "Al 3.863 1.932 48.095", "Al 1.938 1.932 50.223", "Al 0.010 1.932 52.295", "Al 5.793 0.010 43.889", "Al 3.863 0.007 46.011", "Al 1.939 0.005 48.086", "Al 0.013 0.007 50.223", "Al 5.784 0.007 52.295", "Al 0.014 5.782 43.915", "Al 5.791 5.782 46.001", "Al 3.863 5.782 48.095", "Al 1.938 5.782 50.223", "Al 0.010 5.782 52.295", "Al 5.793 3.854 43.889", "Al 3.863 3.857 46.012", "Al 1.939 3.859 48.086", "Al 0.013 3.857 50.223", "Al 5.784 3.857 52.295"]}, "notes_on_the_results": {"warnings": ["In r²SCAN the fit leaves Al under a mean pressure of 4.2 GPa, which can move a misfitting dopant's energy there by tenths of an eV from a relaxed film's.", "A form of the main sites' sort that r²SCAN puts up to 0.3 eV lower was set aside, in which an atom beside S bonds to one beside its copy in the next cell. Where such forms were tried in a wider cell of bulk-like Si, they didn't survive.", "In r²SCAN a site about halfway to the interior of Si differs from the like site there by −0.18 eV, so that reference depends on its depth or its neighbours.", "In r²SCAN the segregation energy from Si changes by −0.21 eV at the lower density, so the main value isn't a lone dopant's."]}, "run_times": ["r²SCAN relaxation in our DFT code, 28 runs (156 to 157 atoms): 77 to 225 s each on 16 vCPUs (AMD EPYC).", "search of the dopant's sites with the learned potential PET-MAD (156 atoms): 402 s on 16 vCPUs (AMD EPYC).", "r²SCAN single point in our DFT code, 21 runs (1 to 156 atoms): 3 to 260 s each on 16 vCPUs (AMD EPYC).", "HSE06 single point in our DFT code, 7 runs (156 atoms): 137 to 279 s each on 32 vCPUs (AMD EPYC).", "HSE06 single point in our DFT code (156 atoms): 255 s on 16 vCPUs (AMD EPYC).", "r²SCAN relaxation in our DFT code, 7 runs (624 atoms): 323 to 665 s each on 60 vCPUs (Intel Xeon).", "r²SCAN single point in our DFT code, 3 runs (624 atoms): 280 to 392 s each on 32 vCPUs (AMD EPYC).", "r²SCAN band edges of a bulk crystal in our DFT code, 2 runs (2 atoms): 5 s each on 16 vCPUs (AMD EPYC).", "HSE06 band edges of a bulk crystal in our DFT code (2 atoms): 7 s on 16 vCPUs (AMD EPYC)."]}